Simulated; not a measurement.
{"series": "Knocking atoms off bare Mo(110), then modified (added Cl: 4 in the cell, or 4.8 per nm²), along the normal", "what_changes": "the kicked atoms", "about": "These values are gathered from the members' own records, and the series may have further members that aren't given here. A pair of members is compared in the methods that have both. The methods disagree on it if two put it in opposite orders, each by more than any stated margin, and it's otherwise too close to tell if one is within that margin. Signs are counted likewise. A percentage is null where the mean size is within the margin. Agreement between methods doesn't show that they're right.", "quantities": [{"quantity": "the least kick that takes it off, in eV", "methods_and_checks": ["Molecular dynamics in r²SCAN in VASP, on few k-points, with each threshold found to within 3%. Where surfaces are compared, each has one site, chosen for its few bonds to the host, and beside a foreign atom if any is. It needn't be the easiest site. A group's atoms all get the same velocity, and the threshold for a recoil of just one of them could be quite different. A sample was searched again in other functionals. Three thresholds in r²SCAN were checked against electron-beam damage. A threshold's largest part is the energy to free an atom, which was checked by 24 elements' cohesive energies, without zero-point or spin–orbit terms. In r²SCAN those are a mean of 0.36 eV (6%) off, and the differences between elements 0.51 eV (25%), of which 94% have the right sign. The three thresholds meet the marks that were set beforehand, but those differences miss theirs, of 20%, so a comparison between elemental solids is rough."], "members": [{"member": "Cl from atom 60, with 3 bonds to Mo", "note": "Its own record lists doubts.", "r²SCAN": 4.6}, {"member": "Mo from atom 52, with 12 bonds to Cl and Mo", "note": "It probably has to squeeze past another atom.", "r²SCAN": 9.73}, {"member": "MoCl from atom 52, with 13 bonds to Cl and Mo", "note": "It probably has to squeeze past another atom. Its own record lists doubts.", "r²SCAN": 10.2}, {"member": "MoCl₂ from atom 52, with 14 bonds to Mo", "r²SCAN": 9.6}]}, {"quantity": "the frozen removal energy, in eV", "methods_and_checks": ["In VASP, on few k-points. The energy to take the kicked atoms far away with every atom frozen, theirs and the slab's, as single points on the r²SCAN structure. The slab and the free atoms are each neutral, and each the lowest that a few starting spins led to. The other methods start from r²SCAN's electronic states, and only rVV10 has long-range dispersion. Nothing relaxes, so it's more than a desorption energy. It can't be measured."], "members": [{"member": "Cl from atom 60, with 3 bonds to Mo", "note": "Its own record lists doubts.", "r²SCAN": 4.49, "r²SCAN+rVV10": 4.68, "PBEsol": 4.8, "RPBE": 3.97}, {"member": "Mo from atom 52, with 12 bonds to Cl and Mo", "r²SCAN": 6.92, "r²SCAN+rVV10": 7.35, "PBEsol": 8.68, "RPBE": 6.61}, {"member": "MoCl from atom 52, with 13 bonds to Cl and Mo", "note": "Its own record lists doubts.", "r²SCAN": 8.23, "r²SCAN+rVV10": 8.81, "PBEsol": 9.88, "RPBE": 7.36}, {"member": "MoCl₂ from atom 52, with 14 bonds to Mo", "r²SCAN": 10.2, "r²SCAN+rVV10": 10.91, "PBEsol": 11.65, "RPBE": 8.81}], "agreement": {"margin": 0.1, "all methods": {"on_each_member's_sign": {"agree": 4, "disagree": 0}, "on_each_pair's_order": {"agree": 6, "disagree": 0}}, "r²SCAN+rVV10 against r²SCAN": {"on_each_member's_sign": {"agree": 4, "disagree": 0}, "on_each_pair's_order": {"agree": 6, "disagree": 0}, "mean_difference": 0.478, "mean_absolute_difference_as_percent_of_the_mean_size": 6.4, "mean_absolute_difference_in_changes_between_members_as_percent_of_their_mean_size": 9.3}, "PBEsol against r²SCAN": {"on_each_member's_sign": {"agree": 4, "disagree": 0}, "on_each_pair's_order": {"agree": 6, "disagree": 0}, "mean_difference": 1.29, "mean_absolute_difference_as_percent_of_the_mean_size": 17.3, "mean_absolute_difference_in_changes_between_members_as_percent_of_their_mean_size": 24.7}, "RPBE against r²SCAN": {"on_each_member's_sign": {"agree": 4, "disagree": 0}, "on_each_pair's_order": {"agree": 6, "disagree": 0}, "mean_difference": -0.772, "mean_absolute_difference_as_percent_of_the_mean_size": 10.4, "mean_absolute_difference_in_changes_between_members_as_percent_of_their_mean_size": 19.5}}}]}